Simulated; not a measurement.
{"formula": "Y4GeSb2Se", "space_group": "P2/m", "property": "orbital make-up of the electronic states", "method": {"name": "r²SCAN+rVV10, with Löwdin's projections of the states", "program": "our DFT code", "known_error": "In our tests on 61 crystals, our DFT code and VASP agreed within 0.05 eV on a centre and 1 point on a share nine times in ten, but another choice of orbitals often changes a share by 10 to 60% of itself, and typically moves a centre by 0.1 eV, or by 0.3 for an early metal's d and 0.7 for a metal's p."}, "notes": ["Our DFT code projects the states on free atoms' orbitals, made orthogonal by Löwdin's method, and our own script averages over energy, so counts and shares are approximate.", "A shell's centre is the mean energy of the middle 80% of its filled states, over all its element's atoms, and its marks are the means around their 10% and 90% points. Its count includes its share of the bonds, so a formally empty shell has one too.", "Energies are from the Fermi level, and states are counted down to −17 eV. A shell may have gaps between its marks, so its centre is a mean and needn't be a level. Weight in a distant band can pull a mark far out, and the centre too.", "Densities of states are of both spins, and are converged to about 5%, except beside narrow peaks and in dips. Those at the Fermi level are averaged over about 0.1 eV, so beside a steep edge they take in its tail.", "The rest of the states lies in shells that aren't named, such as most elements' outer s, or in no orbital, as between the atoms. Most metals' empty p shells aren't projected on, so their neighbours' counts and shares take in part of that weight.", "The d shell of Y is wide enough to take in part of the neighbours' states, so its weight in the filled states and at the Fermi level can be too high.", "These states are calculated without spin–orbit coupling, which would split Sb 5p and Se 4p."], "values": {"filled_shells": {"Y 4d": {"electrons_per_atom": 2.0, "centre_eV": -2.61, "lower_mark_eV": null, "upper_mark_eV": -0.8}, "Ge 4s": {"electrons_per_atom": 1.4, "centre_eV": -7.87, "lower_mark_eV": -8.1, "upper_mark_eV": -6.9}, "Ge 4p": {"electrons_per_atom": 3.3, "centre_eV": -1.45, "lower_mark_eV": -3.0, "upper_mark_eV": -0.6}, "Sb 5s": {"electrons_per_atom": 1.5, "centre_eV": -9.19, "lower_mark_eV": -9.7, "upper_mark_eV": -8.2}, "Sb 5p": {"electrons_per_atom": 3.9, "centre_eV": -2.27, "lower_mark_eV": -3.6, "upper_mark_eV": -1.0}, "Se 4p": {"electrons_per_atom": 4.7, "centre_eV": -4.32, "lower_mark_eV": -4.9, "upper_mark_eV": -2.8}}, "states_at_the_fermi_level_per_eV_per_atom": 0.13, "mean_states_per_eV_per_atom_in_ranges_from_the_fermi_level": {"−1.5 to 0 eV": 0.53, "−0.3 to 0 eV": 0.14, "0 to 0.3 eV": 0.14, "0 to 1.5 eV": 0.29}, "shares_at_the_fermi_level_percent": {"Y 4d": 57, "Sb 5p": 20, "Ge 4p": 17, "Se 4p": 2, "the rest": 3}, "states_at_the_fermi_level_per_eV_per_atom_of_its_element": {"Y 4d": 0.15, "Ge 4s": 0.001, "Ge 4p": 0.19, "Sb 5s": 0.001, "Sb 5p": 0.11, "Se 4p": 0.025}}, "structure": {"cell": {"a": 7.334, "b": 4.244, "c": 7.364, "beta": 109.3}, "sites": [["Y", "2m", 0.2453, 0, 0.7618], ["Y", "2n", 0.2398, 0.5, 0.2343], ["Ge", "1a", 0, 0, 0], ["Sb", "1f", 0, 0.5, 0.5], ["Sb", "1g", 0.5, 0, 0.5], ["Se", "1e", 0.5, 0.5, 0]], "relaxed_in": "r²SCAN+rVV10", "starting_structure": "a calculated one from the Alexandria database"}, "ground_state": {"method": "r²SCAN+rVV10", "program": "our DFT code", "energy_above_hull_meV_per_atom": 32, "magnetic_order": "none"}, "notes_on_the_results": {"notes": ["Part of Y 4d lies far down, among the s bands, which pull its lower mark down to −7.6 eV, so that isn't given as a value.", "Within 1.5 eV of the Fermi level the density of states, per eV and atom and averaged over about 0.1 eV, is highest (1.15) at the lower end of that range. Within 1.5 eV of the Fermi level it is lowest (0.12) at −0.05 eV."]}, "run_times": {"this_property": ["Our DFT code, r²SCAN+rVV10 single point with density of states (8 atoms, 225 k-points, 1,600-point k-mesh for the density of states): 39 s on 16 vCPUs (AMD EPYC)."]}}